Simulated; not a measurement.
{"fragment": "PO", "formula": "PO", "face": "γ-TiAl(110)", "about": "Part of a survey of atoms and small clusters of C, B, Si and P, some with N or O, which a precursor or co-reactant might leave in the thermal atomic layer deposition of TiAl on itself. The slab was cut from the crystal at rev-vdW-DF2's lattice (a = 2.808, c = 4.064 Å), and is 8.4 Å thick, with its lowest 57% of atoms held and Al outermost. Its indices are those of the usual four-atom cell, whose a is √2 times that one. In rev-vdW-DF2 it had the lowest surface energy, by only 1 to 3%, of 8 endings of 5 low-index faces that aren't polar, each in its smallest cell, at chemical potentials midway between those of the film's equilibria with its two neighbouring solids. In rev-vdW-DF2's tests of this slab with Cl, CO and an adatom, a finer k-mesh than the energies' moved an energy of adsorption by up to 0.02 eV (1.3%), a wider cell (where the site was the same) by 0.02 eV (1.4%), and more held layers by 0.09 eV (6.0%), where the percentages are of those energies' mean size. The film is taken to be this form of the crystal, though it may grow in another, or be amorphous. The clean slab has no moment in rev-vdW-DF2, but r²SCAN+rVV10 has a magnetic state that is 5 meV an atom lower, which isn't used.", "method": "Plane-wave PAW DFT. rev-vdW-DF2 made the structures and vibrations, from starts that learned potentials proposed, and r²SCAN+rVV10, optB88-vdW and RPBE are single points on those structures. optB88-vdW is close kin to rev-vdW-DF2, so their agreement shows little, and RPBE has no dispersion, so it binds large fragments too weakly. A star marks what is adsorbed. Each fragment is alone in its cell on a clean face, where a film that grows is crowded and rough. Energies are electronic, with no zero-point energy unless they say so. The slab is Al48Ti36, with its lowest 48 atoms held, in a cell of 1.37 nm² by 22.5 Å, with a dipole correction. Its k-mesh is 2×2 shifted for structures and 3×3 for energies, which are extrapolated from a Gaussian smearing of 0.2 eV. Each energy had a search for lower electronic states. rev-vdW-DF2's also tested for a magnet, and the other methods have spin only where it found one. Free molecules and solids were relaxed in rev-vdW-DF2 too, in cells and meshes of their own, and each method has one cutoff for them and the slab. Atoms count as bonded within 1.22 times the sum of their covalent radii plus 0.1 Å, and hollows of different stacking aren't told apart. Wavenumbers are with the slab held still, so by the reduced mass the stretch of a bond to one of its atoms is too low, by up to about half where that atom is much the lighter.", "search": "The learned potential PET-MAD relaxed 40 starts, which were made by docking it at random sites. It then tried 16 changes to the lowest. Another learned potential relaxed 48 more starts. DFT relaxed 2 of the proposed structures.", "known_errors": ["Against 9 binding energies of H, O and small molecules on Ru, Rh and Ir, derived from measurements, the mean absolute error was 0.33 eV (29% of the mean size) in rev-vdW-DF2, 0.49 (43%) in r²SCAN+rVV10, 0.33 (29%) in optB88-vdW and 0.29 (25%) in RPBE. In rev-vdW-DF2, all of them were too strong. RPBE's error is mostly that of NH₃ and two alkanes, which it binds too weakly or not at all. In rev-vdW-DF2, 7 differences between them of over 0.2 eV (0.61 on average) were 25% off, and 100% had the right sign. So rev-vdW-DF2 missed our pass mark (0.2 eV and 25%, with differences under 50% off and 85% right in sign). Trends between faces are barely tested. No measured case had a halogen, a precursor or a large ligand, or was on Mo or a compound.", "No measured case had B, Si, P, a bare cluster or a C–C scission, and the error in an energy of formation grows with each atom.", "A random 75 early fragments were searched again, about three times as hard and from another seed. In rev-vdW-DF2 that found a state over 0.1 eV lower (3% of a mean formation energy) in 6 of them, by at most 0.8 eV. The larger ones among them had had about 50 to 65 starts on PET-MAD, where later ones have 112."], "first_starts_that_became_something_else_on_PET-MAD": {"O* + P*": 27}, "formation_energy_eV": {"reaction": "H2O(g) + PH3(g) → PO* + 2.5 H2(g)", "rev-vdW-DF2": -1.61, "r²SCAN+rVV10": -1.47, "optB88-vdW": -1.73, "RPBE": -0.67, "range": "1.06 eV, 77% of their mean size (0.26 eV without RPBE)", "signs": "agree"}, "in_rev-vdW-DF2": {"bonded": "O to 1 Al and 2 Ti; P to 2 Al and 1 Ti", "bonds_to_the_slab_Å": {"O1–Al(s)": [1.86], "O1–Ti(s)": [2.07, 2.23], "P2–Al(s)": [2.36, 2.68], "P2–Ti(s)": [2.51]}, "own_bonds_Å": {"O1–P2": 1.8}, "bader_charge_e": -2.06, "bader_charges_e": {"O1": -1.51, "P2": -0.55}, "work_function_eV": {"clean": 4.29, "with_it": 4.31}, "d_band_centre_of_the_bonded_atoms_when_clean_eV": 1.13, "largest_move_of_a_slab_atom_Å": 0.47, "wavenumbers_cm-1": "163 177 240 290 385 497", "poses_and_their_eV_above_it_on_the_structures_mesh": [["O to 1 Al and 2 Ti; P to 2 Al and 1 Ti", 0.0], ["O to 1 Al; P to 2 Al and 2 Ti", 0.14]], "structure_Å": "O1 0.00 0.00 0.35; P2 1.16 1.08 1.19; Ti(s) 0.55 -1.23 -1.22; Ti(s) 0.54 1.51 -1.20; Al(s) -1.84 0.13 0.17; Al(s) 3.05 0.09 0.18; Al(s) 2.69 2.91 -0.04"}, "run_times": ["a search for a fragment's poses with the learned potential PET-MAD (86 atoms): 191 s on 16 vCPUs (AMD EPYC).", "relaxations with a learned potential, and not DFT (86 atoms): 3 s on one shared H100.", "rev-vdW-DF2 relaxation of a slab, 3 runs (84 to 86 atoms): 24 to 317 s each on 16 vCPUs (AMD EPYC, Intel Xeon).", "rev-vdW-DF2 single point on a slab, with a search for lower electronic states, 3 runs (84 to 86 atoms): 16 to 368 s each on 16 vCPUs (AMD EPYC, Intel Xeon).", "r²SCAN+rVV10 single point on a slab, with a search for lower electronic states, 2 runs (84 to 86 atoms): 80 to 253 s each on 16 vCPUs (AMD EPYC).", "optB88-vdW single point on a slab, with a search for lower electronic states, 2 runs (84 to 86 atoms): 35 to 69 s each on 16 vCPUs (AMD EPYC, Intel Xeon).", "RPBE single point on a slab, with a search for lower electronic states, 2 runs (84 to 86 atoms): 23 to 26 s each on 16 vCPUs (AMD EPYC).", "rev-vdW-DF2 force constants of an adsorbate by finite differences in the DFT code (86 atoms): 143 s on 16 vCPUs (AMD EPYC)."]}